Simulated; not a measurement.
{"formula": "Co5Al", "space_group": "C2/m", "property": "magnetocrystalline anisotropy and orbital moments", "method": {"name": "r²SCAN with spin–orbit coupling, in the projected form, by second variation, summed by tetrahedra, without the spins' canting", "program": "dft", "known_error": "On 20 ferromagnetic metals in our tests, given their measured structures and orders, it had the measured easy direction for 16 and the anisotropy constant within a factor of two for 10, but another order can reverse its sign. r²SCAN has no unique form for spins that can tilt. On 60 random magnets with small cells, in the DFT code but with smearing, older PAW data and coarser k-meshes, the spin–orbit part in its multicollinear form, which we trust less, differed from the projected form's by a median of 21%, and had the other sign for 6."}, "notes": ["The anisotropy field is 2K/M, the magnetic hardness is √(K/μ₀M²), and the bound on the energy product is for a coercivity as large as that field.", "The anisotropy is for 0 K, and includes the dipolar energy. We haven't tested the orbital moments against measurements.", "An element's sites are numbered as they come in the structure.", "The remaining notes are on the crystal's structure and ground state.", "r²SCAN puts the magnetic metals Cr, Fe and Co too low in energy beside many of their compounds, so one that has been made can seem unstable, most of all where that element is among its competing phases.", "r²SCAN can give a metal moments that are too large, or that the real one lacks, and can choose the wrong order."], "values": {"anisotropy_constant_MJ_per_m3": 0.33, "anisotropy_energy_meV_per_magnetic_atom": 0.028, "easy_axis": "b", "hard_axis": "[1 0 0.60]", "direction_is_clear_of_the_k_point_error": true, "anisotropy_field_T": 0.54, "magnetic_hardness_parameter": 0.42, "bound_on_the_energy_product_kJ_per_m3": 422, "spin_magnetisation_T": 1.52, "orbital_moments_μB": {"spins along b": {"Co2": 0.064, "Co3": 0.068, "Co1": 0.071, "Al": -0.003}, "spins along [−0.05 0 1]": {"Co2": 0.067, "Co3": 0.065, "Co1": 0.068, "Al": -0.001}}}, "structure": {"cell": {"a": 8.905, "b": 2.841, "c": 5.654, "beta": 108.46}, "sites": [["Co", "2a", 0, 0, 0], ["Co", "4i", 0.3281, 0, 0.6705], ["Co", "4i", 0.3337, 0, 0.1605], ["Al", "2c", 0, 0, 0.5]], "relaxed_in": "r²SCAN", "starting_structure": "a calculated one from the Alexandria database"}, "ground_state": {"method": "r²SCAN", "program": "dft", "energy_above_hull_meV_per_atom": 47, "magnetic_order": "ferromagnetic"}, "notes_on_the_results": {"notes": ["Spin–orbit coupling is added to the collinear state by second variation. In r²SCAN the spin moments within atomic spheres are Co2 1.85, Co3 1.84, Co1 2.10, Al −0.07 μB.", "The easiest direction is b. Spins along [−0.05 0 1] cost 0.0278 meV per magnetic atom more, and along [1 0 0.60], the hardest, 0.0598. The barrier between the first two is K = 0.329 MJ/m³, to within about 0.026 from the k-points and how they are summed.", "In meV per magnetic atom, the energy along [−0.05 0 1] less that along b is made of +0.0169 from spin–orbit coupling in second variation with smearing, +0.0042 from removing the smearing and +0.0068 from the dipolar fields between the atoms (without a sample's shape). Half the change in each element's spin–orbit energy is Co +0.0169, Al −0.0002. That splits what two elements cause together equally between them, and would add up to the first part if second order were exact.", "Orbital moments are means over a site's atoms, projected on orthogonalised (Löwdin) atomic orbitals, in second variation, and positive where parallel to the atom's spin.", "The dipolar part is summed over the spin density of the run without spin–orbit coupling. It leaves out each atom's field on itself, taking an atom to be all the points that lie nearest to it. With touching spheres as the atoms, it would be +0.0067 meV per magnetic atom, in place of +0.0068.", "In its projected form, r²SCAN sees the spin density only along the direction that is being tested, so a tilt of the spins away from that direction has no exchange field. Symmetry lets the spins cant when they lie along some of these directions. The projected form leaves out the energy of that canting, which can exceed the whole anisotropy, and reverse its sign.", "The finest k-mesh has 5,400 points. The directions' energies are summed on it by tetrahedra, which have no smearing but converge more slowly with the k-mesh. The density, the spin and orbital moments and the elements' shares have a Gaussian smearing of 0.1 eV. The PAW data and the cutoff, of 561 eV, are the defaults of the DFT code.", "The remaining notes are on the crystal's structure and ground state.", "The crystal's relaxation began in space group Cm with 6 atoms in the primitive cell, and ended within 0.03 Å of the higher symmetry of space group C2/m."]}, "run_times": {"this_property": ["r²SCAN single point (6 atoms, 675 k-points, spin-polarised): 35 s on 4 vCPUs (Intel Xeon).", "NumPy and SciPy, dipolar sum over the spin density: 3 s on 4 vCPUs (Intel Xeon).", "r²SCAN single point with force-theorem magnetic anisotropy, continued from the converged state (6 atoms, 675 k-points, 5,400-point k-mesh for the non-self-consistent bands, spin-polarised): 5.4 min on 4 vCPUs (Intel Xeon).", "Together these used 24 vCPU-minutes."]}}